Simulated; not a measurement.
{"series": "The residual resistivity of amorphous Ru–Ta–N with about 40 at.% N", "what_changes": "the share of Ta, in place of Ru", "about": "These values are gathered from the members' own records, and the series may have further members that aren't given here. A pair of members is compared in the methods that have both. The methods disagree on it if two put it in opposite orders, each by more than any stated margin, and it's otherwise too close to tell if one is within that margin. Signs are counted likewise. A percentage is null where the mean size is within the margin. Agreement between methods doesn't show that they're right.", "quantities": [{"quantity": "the residual resistivity, in µΩ·cm", "methods_and_checks": ["The Kubo–Greenwood formula on plane-wave DFT in VASP, with our own extrapolation from an added scattering rate η to none, in three glasses of about 140 atoms that a learned potential quenched, with their atoms at rest after relaxations by a learned potential and then PBEsol. The cells' scatter leaves a value unsure by several per cent or more, in all the methods alike, so close members' order is unsure. We haven't tested the size of the glass's cell, or the speed of its quench. This method missed its lab check on glasses. r²SCAN (or PBEsol, for one with moments) was off by a factor of 1.5 on average, where our limit for passing is 1.35, against the measured resistivities of 14 amorphous alloys of transition metals with Si, Al or N. It was too low for 12 of them, and sevenfold too low for the richest in Si. It also put two of Ti with Si in the wrong order, among three pairs that differ only in composition. All were of two elements, only one had N, and none had Cu, Ru, Rh, Ir, B, C, O or two transition metals."], "members": [{"member": "12.1 at.% Ta", "note": "Up to 2 of a cell's light atoms ended within 1.6 Å of another, and so are bonded to each other.", "r²SCAN": 209.0, "PBEsol": 196.0, "LDA": 195.0}, {"member": "24.3 at.% Ta", "note": "Above about 300 µΩ·cm, localisation and the functionals' too small gaps matter, so the true value may be far higher. Its elements have begun to part, on the scale of the whole cell, so the value may depend on the cell's size.", "r²SCAN": 302.0, "PBEsol": 275.0, "LDA": 272.0}, {"member": "35.7 at.% Ta", "note": "Above about 300 µΩ·cm, localisation and the functionals' too small gaps matter, so the true value may be far higher. A relaxation stopped early, with forces of up to 0.32 eV/Å and pressures of up to 0.2 GPa.", "r²SCAN": 371.0, "PBEsol": 332.0, "LDA": 326.0}], "agreement": {"margin": 10.0, "all methods": {"on_each_member's_sign": {"agree": 3, "disagree": 0}, "on_each_pair's_order": {"agree": 3, "disagree": 0}}, "PBEsol against r²SCAN": {"on_each_member's_sign": {"agree": 3, "disagree": 0}, "on_each_pair's_order": {"agree": 3, "disagree": 0}, "mean_difference": -26.3, "mean_absolute_difference_as_percent_of_the_mean_size": 9.0, "mean_absolute_difference_in_changes_between_members_as_percent_of_their_mean_size": 16.0}, "LDA against r²SCAN": {"on_each_member's_sign": {"agree": 3, "disagree": 0}, "on_each_pair's_order": {"agree": 3, "disagree": 0}, "mean_difference": -29.7, "mean_absolute_difference_as_percent_of_the_mean_size": 10.1, "mean_absolute_difference_in_changes_between_members_as_percent_of_their_mean_size": 19.1}}}]}